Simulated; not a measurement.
{"formula": "Pd3Sn2Se2", "space_group": "R-3m", "property": "band gap", "method": {"name": "HSE06, without phonons or spin–orbit coupling", "program": "dft", "known_error": "In our tests HSE06 closed several narrow gaps, of up to 0.3 eV, and an optical one of 0.75 eV. A zero can also be false where the real crystal has a lower symmetry."}, "notes": ["The calculation keeps the crystal's symmetry, so it could miss a gap that needs orbitals or charges to order, or atoms to pair."], "values": {"band_gap_eV": 0.0, "band_gap_with_spin_orbit_eV": null}, "structure": {"cell": {"a": 5.907, "c": 14.176}, "sites": [["Pd", "9d", 0.5, 0, 0.5], ["Sn", "3a", 0, 0, 0], ["Sn", "3b", 0, 0, 0.5], ["Se", "6c", 0, 0, 0.2919]], "relaxed_in": "r²SCAN", "starting_structure": "a calculated one from the Alexandria database"}, "ground_state": {"method": "r²SCAN", "program": "dft", "energy_above_hull_meV_per_atom": 112, "band_gap_eV": 0.0, "band_gap_with_spin_orbit_eV": 0.0, "magnetic_order": "none"}, "notes_on_the_results": {"notes": ["HSE06 with spin–orbit coupling wasn't run, since so plain a metal would have no gap with it either."]}, "run_times": {"this_property": ["HSE06 single point with band energies (7 atoms, 5×5×5 k-mesh, bands at 8 k-points): 51 s on 16 vCPUs (Intel Xeon).", "HSE06 single point (7 atoms, 5×5×5 k-mesh): 22 s on 16 vCPUs (Intel Xeon).", "Together these used 19 vCPU-minutes."]}}